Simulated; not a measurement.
{"formula": "AgAu6", "space_group": "P4/mmm", "property": "orbital make-up of the electronic states", "method": {"name": "r²SCAN, with Löwdin's projections of the states", "program": "our DFT code", "known_error": "In our tests on 61 crystals, our DFT code and VASP agreed within 0.05 eV on a centre and 1 point on a share nine times in ten, but another choice of orbitals often changes a share by 10 to 60% of itself, and typically moves a centre by 0.1 eV, or by 0.3 for an early metal's d and 0.7 for a metal's p."}, "notes": ["Our DFT code projects the states on free atoms' orbitals, made orthogonal by Löwdin's method, and our own script averages over energy, so counts and shares are approximate.", "A shell's centre is the mean energy of the middle 80% of its filled states, over all its element's atoms, and its marks are the means around their 10% and 90% points. Its count includes its share of the bonds, so a formally empty shell has one too.", "Energies are from the Fermi level, and states are counted down to −12 eV. A shell may have gaps between its marks, so its centre is a mean and needn't be a level. Weight in a distant band can pull a mark far out, and the centre too.", "Densities of states are of both spins, and are converged to about 5%, except beside narrow peaks and in dips. Those at the Fermi level are averaged over about 0.1 eV, so beside a steep edge they take in its tail.", "These states are calculated without spin–orbit coupling, which would split Au 5d."], "caution": "Some of these results are doubtful; see the notes after them.", "values": {"filled_shells": {"Ag 4d": {"electrons_per_atom": 9.9, "centre_eV": -4.63, "lower_mark_eV": -6.3, "upper_mark_eV": -2.8}, "Au 5d": {"electrons_per_atom": 9.8, "centre_eV": -4.09, "lower_mark_eV": -6.1, "upper_mark_eV": -2.2}}, "states_at_the_fermi_level_per_eV_per_atom": 0.21, "mean_states_per_eV_per_atom_in_ranges_from_the_fermi_level": {"−1.5 to 0 eV": 0.27, "−0.3 to 0 eV": 0.22, "0 to 0.3 eV": 0.21, "0 to 1.5 eV": 0.26}, "shares_at_the_fermi_level_percent": {"Au 5d": 22, "Ag 4d": 2, "the rest": 75}, "states_at_the_fermi_level_per_eV_per_atom_of_its_element": {"Ag 4d": 0.037, "Au 5d": 0.055}}, "structure": {"cell": {"a": 4.02, "c": 8.147}, "sites": [["Ag", "1a", 0, 0, 0], ["Au", "1b", 0, 0, 0.5], ["Au", "1c", 0.5, 0.5, 0], ["Au", "4i", 0, 0.5, 0.2626]], "relaxed_in": "r²SCAN", "starting_structure": "a calculated one from the Alexandria database"}, "ground_state": {"method": "r²SCAN", "program": "our DFT code", "energy_above_hull_meV_per_atom": 56, "magnetic_order": "none"}, "notes_on_the_results": {"notes": ["Within 1.5 eV of the Fermi level the density of states, per eV and atom and averaged over about 0.1 eV, is highest (0.56) at the lower end of that range. Within 1.5 eV of the Fermi level it is lowest (0.20) at +0.05 eV.", "The rest of the states lies in shells that aren't named, such as most elements' outer s, or in no orbital, as between the atoms. At the Fermi level it is so large that the named shells are a poor description. Most metals' empty p shells aren't projected on, so their neighbours' counts and shares take in part of that weight.", "The remaining notes are on the crystal's structure and ground state.", "Another structure of this formula, one from Alexandria in space group R-3, lies 27 meV per atom below the crystal."]}, "run_times": {"this_property": ["Our DFT code, r²SCAN single point with density of states (7 atoms, 405 k-points, 2,048-point k-mesh for the density of states): 53 s on 4 vCPUs (Intel Xeon)."]}}